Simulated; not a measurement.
{"formula": "RbCaGeBr5", "space_group": "C2/c", "property": "effective masses", "method": {"name": "r²SCAN+rVV10 without spin–orbit coupling or phonons, as the bare bands' conductivity masses, averaged over each edge's carriers at 300 K", "program": "The DFT code and BoltzTraP2 26.3.1", "known_error": "In our tests against HSE06 with spin–orbit coupling, r²SCAN's mean masses were 8% off for the electrons of 12 semiconductors and 13% off for the holes of nine, which were mostly too light."}, "notes": ["A carrier's mass is the harmonic mean over directions.", "The distance to the next band is the least at one k-point, among the states within 0.1 eV of the edge.", "Coordinates of k are in the reciprocal axes of the conventional cell.", "The remaining notes are on the crystal's structure and ground state.", "The gap of a halide in r²SCAN+rVV10 is typically 25 to 35% too narrow, by our tests."], "structure": {"cell": {"a": 10.281, "b": 11.46, "c": 10.539, "beta": 114.44}, "sites": [["Rb", "4e", 0, 0.0873, 0.25], ["Ca", "4c", 0.25, 0.25, 0], ["Ge", "4e", 0, 0.4922, 0.25], ["Br", "4e", 0, 0.7891, 0.25], ["Br", "8f", 0.0264, 0.3401, 0.0839], ["Br", "8f", 0.2098, 0.0179, 0.0817]], "relaxed_in": "r²SCAN+rVV10", "starting_structure": "a calculated one from the Alexandria database"}, "values": {"electron_mass_mₑ": 1.4, "electron_masses_by_direction_mₑ": {"at 16° from c": 0.74, "along b": 2.7, "at 16° from the normal to the bc plane": 2.8}, "electron_density_of_states_mass_mₑ": 2.7, "effective_density_of_conduction_states_at_300_K_per_cm3": 1.1e+20, "conduction_bottom_at": "zone-boundary point k = (0.5, 0.5, −0.5)", "distance_to_the_next_conduction_band_eV": 0.03, "hole_mass_mₑ": 1.3, "hole_masses_by_direction_mₑ": {"at 13° from the normal to the bc plane": 0.54, "at 13° from c": 3.8, "along b": 9.0}, "hole_density_of_states_mass_mₑ": 3.9, "effective_density_of_valence_states_at_300_K_per_cm3": 1.9e+20, "valence_top_at": "near k = (0.33, 0.06, −0.58)", "distance_to_the_next_valence_band_eV": 0.15}, "ground_state": {"method": "r²SCAN+rVV10", "program": "dft", "energy_above_hull_meV_per_atom": 64, "magnetic_order": "none"}, "run_times": {"this_property": ["r²SCAN+rVV10 single point with band energies, 6 runs (16 atoms, 18 k-points): from 14 s (bands at 32 k-points) to 60 s (bands at 320 k-points) on 16 vCPUs, summing to 3.2 min.", "r²SCAN+rVV10 single point with band energies (16 atoms, 18 k-points, bands at 1 k-point): 16 s on 4 vCPUs (Intel Xeon).", "BoltzTraP2, band interpolation and Boltzmann transport (16 atoms, 6 bands, 642 irreducible k-points): 15 s on 4 vCPUs (Intel Xeon).", "Together these used 53 vCPU-minutes."]}}